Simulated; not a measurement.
{"formula": "AgS2O6F2", "space_group": "P2_1/c", "property": "surface energy and band edges", "of": {"face": "(0 1 0)", "termination": "half a plane of F, with O at 0.34 Å, half a plane of O at 0.70 Å, S at 1.25 Å, S at 1.61 Å, O at 1.73 Å, O at 1.84 Å, 2 O (out of 3 O) at 2.00 Å, half a plane of F at 2.67 Å and 2 Ag at 3.32 Å beneath it as cut"}, "method": {"name": "r²SCAN on a slab, with HSE06 for the band edges that are marked so", "program": "dft", "known_error": "Magnets with a gap are untested, and on ten faces of other crystals ionisation energies were on average 0.8 eV too low in r²SCAN and 0.4 eV off in HSE06, and up to 1.7 and 1.1 too low."}, "notes": ["The slab was started in the crystal's magnetic order, and no other was tried at the face.", "The band edges are the crystal's own, and leave out the face's states in the gap.", "The moments are sizes, for each element's outermost atoms, however deep those lie. Each is within a sphere whose radius is about 0.4 of its atom's shortest bond, so a change in that bond at the face changes the value by that alone.", "The cut isn't flat, but goes round some atoms.", "The cut breaks 4.7 Ag–O (2.17 to 2.20 Å) bonds per nm², for the two new faces together.", "The slab's atoms weren't shaken in DFT, so any distortion that orders the orbitals at the face may have been missed. In our tests with a U on six faces whose ions have a choice of orbitals, shaking lowered two surface energies, by 12 and 23%.", "The slab is bare and stoichiometric. A learned potential (PET-OMat) chose its cut and starting positions, from which r²SCAN relaxed it, with its middle held. A reconstruction may have been missed.", "The remaining notes are on the crystal's structure and ground state.", "r²SCAN can choose the wrong magnetic order, or give one to a crystal that really has none."], "caution": "Some of these results are doubtful; see the notes after them.", "structure": {"cell": {"a": 10.24, "b": 7.819, "c": 8.965, "beta": 113.46}, "sites": [["Ag", "2a", 0, 0, 0], ["Ag", "2d", 0.5, 0, 0.5], ["S", "4e", 0.1467, 0.2193, 0.3306], ["S", "4e", 0.344, 0.7344, 0.2034], ["O", "4e", 0.0255, 0.2045, 0.174], ["O", "4e", 0.1465, 0.1186, 0.9108], ["O", "4e", 0.2101, 0.6906, 0.6798], ["O", "4e", 0.282, 0.1744, 0.3311], ["O", "4e", 0.3515, 0.6641, 0.0567], ["O", "4e", 0.4709, 0.6641, 0.7957], ["F", "4e", 0.114, 0.0833, 0.4392], ["F", "4e", 0.3585, 0.5747, 0.3134]], "relaxed_in": "r²SCAN", "starting_structure": "a calculated one from the Materials Project", "slab": {"atoms": 132, "thickness_A": 23.5, "surface_cell": {"a": 8.97, "b": 10.24, "gamma": 113.5}}}, "values": {"surface_energy_J_per_m2": 0.2, "ionisation_energy_eV": 8.14, "electron_affinity_eV": 7.47, "ionisation_energy_hse06_eV": 9.32, "electron_affinity_hse06_eV": 7.33, "gap_at_face_eV": 0.17, "empty_surface_states_below_conduction_bottom_eV": 0.5, "tensile_surface_stress_averaged_over_directions_N_per_m": 0.4, "outer_atoms_move_out_from_slab_middle_A": {"F": -0.14}, "moment_within_spheres_of_topmost_atoms_μB": {"Ag": 0.47}, "their_moment_within_spheres_in_the_crystal_μB": {"Ag": 0.51}}, "ground_state": {"method": "r²SCAN", "program": "dft", "energy_above_hull_meV_per_atom": 0, "magnetic_order": "ferromagnetic", "kind_of_order_is_decided_in_this_method": false}, "notes_on_the_results": {"notes": ["Relaxing moves O atoms by up to 1.1 Å, so the values are of a face that has rearranged, and may no longer end as it was cut.", "The remaining notes are on the crystal's structure and ground state.", "The magnetic order is undecided, since the lowest states are too close to rank with confidence.", "Without a U, the gap in r²SCAN of a compound with moments on an open d shell can be several times too narrow."]}, "run_times": {"this_property": ["The learned potential PET-OMat, first guess at the structure, which DFT may not use (44 atoms): 12 s on 4 vCPUs (AMD EPYC).", "The learned potential PET-OMat, screening and relaxations of candidate slabs, 4 runs: from 4.5 min (at most 96 atoms, 1 face) to 14 min (at most 200 atoms, 4 faces) on 16 vCPUs, summing to 32 min.", "r²SCAN single point, 13 runs (spin-polarised): from 33 s (44 atoms, 60 k-points) to 4.4 min (132 atoms, 16 k-points, cell with vacuum) on 16 vCPUs (AMD EPYC), summing to 27 min.", "r²SCAN relaxation in a fixed cell, 6 runs (9 k-points, spin-polarised, cell with vacuum): from 2.5 min (88 atoms, 7 steps) to 5.5 min (132 atoms, 8 steps) on 16 vCPUs (AMD EPYC), summing to 24 min.", "r²SCAN single point with band energies, 5 runs (spin-polarised): from 18 s (44 atoms, 18 k-points, bands at 1 k-point) to 10 min (132 atoms, 12 k-points, bands at 17 k-points, cell with vacuum) on 16 vCPUs (AMD EPYC), summing to 25 min.", "HSE06 single point (44 atoms, 18 k-points, spin-polarised): 59 s on 32 vCPUs (AMD EPYC).", "HSE06 single point, 3 runs (88 atoms, spin-polarised, cell with vacuum): from 6.7 min (4 k-points) to 12 min (6 k-points) on 16 vCPUs (AMD EPYC), summing to 29 min.", "Together these used 37 vCPU-hours.", "These runs were for 3 cuts of its faces together."]}}